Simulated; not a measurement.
{"formula": "Fe4O5", "space_group": "Cmcm", "property": "relaxed structure and ground state", "method": {"name": "vdW-DF3-opt2", "program": "VASP 6.6.1", "in_general": "The crystal is relaxed with density functional theory in VASP, a plane-wave PAW code, using vdW-DF3-opt2, a nonlocal van der Waals functional, with spin. DFT starts from a learned potential's guess (PET-MAD or PET-OMat) where that lies near the starting structure, and from the starting structure too where the guess goes far. A few collinear magnetic orders are tried wherever a moment survives, and the relaxation keeps the starting symmetry unless such an order lowers it. All this is at 0 K, for perfectly ordered crystals, without zero-point energy, spin–orbit coupling or a Hubbard U. VASP gives the energies, forces and stresses, and our own optimiser moves the atoms and the cell, with the stress corrected for the finite cutoff.", "caveats": ["This functional's exchange is a GGA's, which makes a magnetic insulator's gap far too narrow, or closes it. In our test rev-vdW-DF2 gave NiCl₂ 1.0 eV, where HSE06 gave 4.2.", "The ground state's runs didn't search the filling of the open d or f shell, so a state of lower energy, perhaps with a gap, may have been missed."]}, "notes": ["This functional's exchange is a GGA's, which makes a magnetic insulator's gap far too narrow, or closes it. In our test rev-vdW-DF2 gave NiCl₂ 1.0 eV, where HSE06 gave 4.2."], "values": {"volume_Å3_per_atom": 9.62, "density_g_per_cm3": 5.82, "formation_energy_eV_per_atom": -1.258, "band_gap_eV": 0.0, "magnetic_order": "ferrimagnetic", "net_spin_moment_μB_per_formula_unit": 0.23, "largest_atomic_spin_moment_μB": 3.37}, "structure": {"cell": {"a": 2.75, "b": 9.985, "c": 12.618}, "sites": [["Fe", "4a", 0, 0, 0], ["Fe", "4c", 0, 0.4952, 0.25], ["Fe", "8f", 0, 0.2594, 0.618], ["O", "4c", 0, 0.8443, 0.25], ["O", "8f", 0, 0.0898, 0.1454], ["O", "8f", 0, 0.3576, 0.0395]], "relaxed_in": "vdW-DF3-opt2", "starting_structure": "a measured one from the Crystallography Open Database", "before_relaxation": {"space_group": "Cmcm", "cell": {"a": 2.896, "b": 9.822, "c": 12.581}, "sites": [["Fe", "4a", 0, 0, 0], ["Fe", "4c", 0, 0.4925, 0.25], ["Fe", "8f", 0, 0.2657, 0.616], ["O", "4c", 0, 0.8236, 0.25], ["O", "8f", 0, 0.0894, 0.1423], ["O", "8f", 0, 0.354, 0.0374]]}}, "measured": ["Measured at an unlisted temperature: a = 2.896 Å, b = 9.822 Å and c = 12.581 Å (Guignard and Crichton, Mineralogical Magazine 78, 361, 2014; COD 9017651). The relaxed volume is 3.2% smaller. In the measured cell, the relaxed fractional coordinates put every atom within 0.21 Å of its measured place. One Fe atom's 6 nearest O in the measured crystal lie at a mean of 2.20 Å, and in the relaxed one the same atoms lie at a mean of 2.10 Å. Either the calculation or the measurement may be at fault, since published coordinates are often much less sure than the cell."], "notes_on_the_results": {"notes": ["Relaxed Fe₄O₅: space group Cmcm, 18 atoms in the primitive cell, 9.62 Å³ per atom, 5.82 g/cm³", "Neighbours: Fe1 has 6 O at 2.04 Å and 2 Fe at 2.75 Å [FeO₆ octahedron, angles 85 to 95°]. Fe2 has 6 O (2 at 2.04 and 4 at 2.13 Å) [FeO₆ trigonal prism]. Fe3 has 6 O at 1.96 to 2.22 Å and 2 Fe at 2.75 Å [FeO₆ octahedron, uneven bonds, angles 80 to 104°]. O1 has 4 Fe (2 at 1.96 and 2 at 2.04 Å). O2 has 5 Fe (1 at 2.04, 2 at 2.07 and 2 at 2.13 Å). O3 has 5 Fe (2 at 2.04, 2 at 2.06 and 1 at 2.22 Å).", "Formation energy: −1.258 eV per atom, from ferromagnetic bcc Fe (space group Im-3m) and O₂ molecules.", "Magnetism: ferrimagnetic, with a net moment of 0.23 μB per formula unit (μ₀M = 0.032 T). Spins are parallel out to 2.75 Å, and opposed in all of the Fe2–Fe3 pairs at 2.96 Å and in all of the Fe1–Fe3 pairs at 2.99 Å. The pairs that O bridges at over 140° are Fe–O–Fe at 4.04 Å (149°) and 4.06 Å (164°), all opposed. The moments within atomic spheres, whose radii are about 0.4 of each atom's shortest bond and so grow with it, are Fe1 3.37, Fe2 3.34, Fe3 −3.23, O1 −0.04, O2 0.07 μB.", "This is the lowest state found from 70 collinear starts. On one structure close to the final one, rougher runs with fewer k-points give the states these energies in meV per Fe, by the share of pairs that are opposed: this order (none of Fe1–Fe1 at 2.79 Å, all of Fe2–Fe3 at 2.89 Å, all of Fe1–Fe3 at 2.94 Å, all at 3.07 Å, all of Fe2–Fe3 at 4.02 Å and all of Fe1–Fe3 at 4.06 Å), −113; none of Fe1–Fe1 at 2.79 Å, all of Fe2–Fe3 at 2.89 Å, half of Fe1–Fe3 at 2.94 Å, half at 3.07 Å, all of Fe2–Fe3 at 4.02 Å and half of Fe1–Fe3 at 4.06 Å, −97; none of Fe1–Fe1 at 2.79 Å, all of Fe2–Fe3 at 2.89 Å, all of Fe1–Fe3 at 2.94 Å, none at 3.07 Å, all of Fe2–Fe3 at 4.02 Å and all of Fe1–Fe3 at 4.06 Å, −91; parallel, 0. With each relaxed and with the full k-points, this state lies 116 meV per Fe below parallel spins. The list leaves out further states, from −85 up.", "Band gap (vdW-DF3-opt2): none, so it is a metal. The density of states at the Fermi level, averaged over about 0.1 eV, is 0.68 per eV per atom. Its spin polarisation is 1%, in favour of the minority spin."]}, "run_times": {"this_calculation": ["VASP, vdW-DF3-opt2 single point, 80 runs: from 1.7 min (18 atoms, 96 k-points, light settings) to 2.8 h (36 atoms, 48 k-points, spin-polarised, light settings) on 32 vCPUs, summing to 26 h.", "The learned potential PET-OMat, finite-difference Hessian to precondition DFT's relaxation, 19 runs: from 9 s (18 atoms) to 21 s (36 atoms) on 4 vCPUs (AMD EPYC), summing to 4.9 min.", "VASP, vdW-DF3-opt2 relaxation, 19 runs (spin-polarised): from 21 min (18 atoms, 225 k-points, 6 steps) to 5.2 h (36 atoms, 60 k-points, 19 steps) on 32 vCPUs, summing to 32 h.", "VASP, vdW-DF3-opt2 single point with band energies (18 atoms, 324 k-points, bands at 147 k-points, spin-polarised): 33 min on 32 vCPUs (AMD EPYC).", "Together these used 1866 vCPU-hours."]}}